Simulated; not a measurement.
{"formula": "Ti3Rh", "space_group": "Pm-3n", "property": "relaxed structure and formation energy", "method": {"name": "r²SCAN", "program": "dft", "known_error": "On alloys and other crystals with few anions or none in our tests, it missed measured formation enthalpies by 0.05 eV per atom and volumes by 1.5% on average. Its competing phases and elements may have used any of our builds. Put on one zero, their energies agreed within 0.13 meV per atom in nine of ten, but about one magnetic run in fifty ended in another state."}, "notes": ["A learned potential took the relaxation's first steps, and DFT finished it. No distortion of lower symmetry was looked for, except any that an order of spins or orbitals brings, so the crystal may be unstable against one.", "The hull is built from a list of measured and predicted phases of these elements, in the same method. Most of those were relaxed by a learned potential and then loosely by DFT, which in a few left the potential's cell as it was.", "In our tests the cohesive energies of 22 transition metals missed by 0.4 eV per atom on average, and a compound carries its elements' errors in proportion.", "The states at the Fermi level are averaged over about 0.1 eV.", "The formation energy is relative to ω-Ti (lower in r²SCAN than its usual form) and fcc Rh."], "caution": "Some of these results are doubtful; see the notes after them.", "values": {"formation_energy_eV_per_atom": -0.436, "energy_above_hull_meV_per_atom": 64, "cohesive_energy_eV_per_atom": 5.31, "band_gap_eV": 0.0, "states_at_fermi_level_per_eV_per_atom": 0.96, "unenhanced_sommerfeld_coefficient_mJ_per_K2_per_mol_of_atoms": 2.26, "density_g_per_cm3": 6.51, "volume_Å3_per_atom": 15.72, "magnetic_order": "ferrimagnetic", "kind_of_order_is_decided_in_this_method": false, "net_moment_μB_per_formula_unit": 0.43, "dimensions_of_bonding": 3, "is_polar": false, "nearest_neighbours_Å": {"Ti–Ti": 2.5, "Ti–Rh": 2.8}, "neighbours": {"Ti": "10 Ti (2 at 2.50 and 8 at 3.07 Å) and 4 Rh at 2.80 Å", "Rh": "12 Ti at 2.80 Å [icosahedron]"}, "lowest_mixture_of_other_formulas": [{"formula": "Ti2Rh", "space_group": "I4/mmm", "share_of_atoms": 0.75, "formation_energy_eV_per_atom": -0.667, "structure_is_from": "the Materials Project"}, {"formula": "Ti", "share_of_atoms": 0.25}], "energy_above_that_mixture_meV_per_atom": 64}, "structure": {"cell": {"a": 5.01}, "sites": [["Ti", "6c", 0.25, 0, 0.5], ["Rh", "2a", 0, 0, 0]], "relaxed_in": "r²SCAN", "before_relaxation": {"source": "a calculated one from the Alexandria database", "space_group": "Pm-3n", "cell": {"a": 5.018}, "sites": [["Ti", "6c", 0.25, 0, 0.5], ["Rh", "2a", 0, 0, 0]]}}, "notes_on_the_results": {"notes": ["Another structure of this formula, one built by analogy with a form of Ti₃Ru, in space group Immm, lies 40 meV per atom below the crystal. That structure has a formation energy of −0.476 eV per atom and 15.6 Å³ per atom, and is listed with 4 atoms in its primitive cell. On its own mesh of k-points, that structure's gap is zero in r²SCAN.", "The relaxed crystal is itself among the listed phases, one built by analogy with a form of Ti₃Ir.", "The magnetic order is undecided, since the lowest states are too close to rank with confidence. DFT often gives a metal weak moments that the real one lacks, so this one's may not be real."]}, "run_times": {"relaxation_and_ground_state": ["The learned potential PET-MAD, first guess at the structure, which DFT may not use (8 atoms): 11 s on 4 vCPUs (AMD EPYC).", "r²SCAN single point, 9 runs (8 atoms): from 7 s (256 k-points, light settings) to 48 s (256 k-points, spin-polarised, light settings) on 4 vCPUs (Intel Xeon), summing to 3.6 min.", "r²SCAN single point (16 atoms, 128 k-points, spin-polarised, light settings): 14 s on 16 vCPUs (Intel Xeon).", "r²SCAN relaxation, 2 runs (8 atoms, spin-polarised, 4 steps): 7 s (686 k-points) and 8 s (500 k-points) on 16 vCPUs.", "r²SCAN single point, 3 runs (spin-polarised, light settings): from 68 s (16 atoms, 128 k-points) to 2.1 min (8 atoms, 256 k-points) on 4 vCPUs (Intel Xeon), summing to 4.6 min.", "r²SCAN single point (16 atoms, 128 k-points, spin-polarised, light settings): 21 s on 16 vCPUs (Intel Xeon).", "r²SCAN single point with band energies (8 atoms, 686 k-points, bands at 165 k-points, spin-polarised): 20 s on 16 vCPUs (Intel Xeon).", "Together these used 52 vCPU-minutes."]}}